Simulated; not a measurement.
{"material": "amorphous SiO₂/largely crystalline HfO₂ with an oxide layer of Sr", "family": "dipole layers between amorphous silica and largely crystalline hafnia", "design": {"dopant": "Sr", "codopant": null, "share": 50}, "added_cations_1e14_per_cm2": {"Sr": 7.26}, "method": "Learned potentials made this structure. NEP89 quenched the two films, and PET-MAD relaxed them, and then, with every mass set to 25 u, melted the middle of the stack at 5000 K, held it at 3200 K for 4.5 ps, cooled it to 1400 K in 9 ps and then to 100 K, and relaxed it. r²SCAN at 500 eV (PAW, Γ point, dipole correction) then relaxed it for up to 12 steps, towards 0.12 eV/Å. Atoms tagged 0 stayed where the potentials put them, and those tagged 2 moved as one body. The undoped stacks' and crystalline oxides' values were calculated beforehand in the DFT code, with the same PAW files. A threshold shift is the vacuum step of a blank, which is the same stack with a layer of HfO₂, less this stack's.", "check_against_measurements": "This method missed its check: for six elements, differences between mean shifts were 0.32 V off, where 0.25 was allowed and predicting no change gives 0.44. That supports a large change's direction, and not its size. The other quantities are unchecked. Measured with Sr alone, in other stacks: the most negative of five caps of unknown dose (Kirsch et al., Applied Physics Letters, 2008), whose shifts were 0.25 to 0.6 V in size (Sivasubramani et al., VLSI Symposium 2007).", "limits": "There is no silicon channel, gate metal or fixed charge, and the layer was put at the interface by hand. The potentials have no explicit long-range electrostatics. PET-MAD's energies favour large dipoles more than r²SCAN's do, so it probably exaggerates differences between layers. The slab's free faces can set its gap. The melt's height is fixed by an assumed volume for each oxide, which the added thickness mostly repeats.", "note": "This is one small glass. Its step scatters from glass to glass by 0.6 to 1.2 V, depending on the layer, so only the mean of many is a prediction. A state's shares are as the DFT code divides it among the atoms, and another division would give other shares.", "zero_of_the_shifts": "The blank only adds HfO₂ to HfO₂, which should shift nothing, yet its vacuum step lies 0.26 ± 0.05 V from that of the stack with no layer, for an unknown cause. So the zero of these shifts is unsure by about that much, and those from the blank were mostly more negative than the measured ones.", "threshold_shift_of_all_cells_V": {"mean": -1.185, "standard_error": 0.085, "cells": 127, "mean_from_the_stack_with_no_layer": -0.909}, "r2SCAN": {"vacuum_step_hafnia_less_silica_eV": -1.076, "slab_gap_eV": 4.239, "highest_filled_state_shares": {"O": 0.94, "Si": 0.0, "Hf": 0.04, "Sr": 0.01}, "lowest_empty_state_shares": {"O": 0.41, "Si": 0.01, "Hf": 0.57, "Sr": 0.01}, "threshold_shift_V": -0.868, "largest_force_left_eV_per_angstrom": 0.072, "dopants": {"Sr": {"effective_coordination_number": 5.6, "oxygen_bond_angstrom": 2.542, "share_of_its_oxygens_on_Si": 0.48, "share_of_its_oxygens_on_Hf": 0.55}}, "Si_O_Si_bridges": 44, "oxygens_on_one_Si": 8, "O_O_bonds": 0}, "structure_from_the_learned_potentials": {"cell_angstrom": [10.5, 10.5, 29.0], "elements": "O O O O O Si Si O Si Si Si Si O O O O O O Si O O O Si O Si Si O Si Si O O O O O O Si O O O O Si O O O O Si Si Si O O O Si Si Si O O O O O O O Si O O O Si O O Si Si O O Hf Hf O Hf Hf O Hf O O O O O Hf O O O O Hf O O Hf Hf Hf Hf Hf O Hf O O Hf Hf O O O O O O O O Hf O O Hf O Hf O O O O O Hf O O Hf O O O O O Hf O O O O Hf O Hf O O O Hf O O O O Sr O O O Sr Sr Sr O Sr Sr Sr O Sr", "tags": "1110001010101101001111000100110001011100111010110101001111011100011100002121211222111211111221211111222121112222222222212111111221222111211212221111111111111111", "positions_angstrom": [[9.068, 1.964, 11.032], [1.323, 7.852, 9.746], [10.295, 6.909, 13.395], [3.056, 2.138, 5.238], [9.836, 2.84, 7.531], [6.588, 8.017, 8.487], [9.497, 6.095, 12.288], [6.633, 6.939, 7.283], [2.824, 8.244, 9.307], [5.746, 5.693, 6.795], [5.344, 3.384, 11.27], [9.728, 3.36, 5.976], [9.583, 9.939, 10.337], [4.97, 9.988, 12.603], [7.892, 8.933, 8.333], [3.868, 8.487, 10.526], [4.562, 0.267, 6.405], [6.863, 2.815, 7.471], [6.437, 6.499, 11.393], [1.423, 2.916, 13.01], [3.258, 3.989, 14.522], [6.6, 7.21, 9.937], [1.737, 2.535, 6.072], [1.404, 1.349, 7.148], [3.181, 6.99, 6.651], [0.865, 6.253, 9.966], [0.522, 5.616, 8.48], [4.098, 9.515, 7.272], [9.376, 0.568, 13.455], [2.34, 7.131, 15.51], [2.936, 9.624, 8.423], [5.341, 8.984, 8.161], [10.031, 4.957, 6.101], [0.186, 0.457, 12.397], [1.696, 6.51, 6.25], [10.266, 0.836, 10.847], [5.394, 7.368, 12.278], [0.221, 4.056, 15.167], [3.284, 7.019, 8.285], [5.412, 4.876, 8.157], [4.256, 8.576, 12.097], [0.664, 1.467, 9.663], [5.884, 4.917, 11.409], [1.871, 3.975, 6.84], [4.002, 3.175, 12.111], [6.883, 3.196, 5.876], [0.038, 3.454, 13.721], [3.042, 2.874, 13.43], [3.531, 8.483, 6.149], [9.439, 2.169, 13.942], [0.426, 2.668, 5.116], [4.731, 0.265, 14.048], [5.512, 3.273, 8.271], [0.095, 1.511, 8.103], [9.896, 6.304, 10.74], [7.821, 6.277, 12.273], [1.915, 5.539, 10.898], [9.646, 4.456, 12.742], [6.562, 4.777, 5.746], [6.562, 2.408, 11.863], [7.977, 0.337, 12.632], [8.518, 10.166, 9.119], [9.449, 0.382, 8.005], [4.343, 6.039, 6.071], [8.344, 2.953, 5.268], [7.614, 1.268, 11.324], [5.281, 2.843, 9.782], [7.286, 0.474, 9.933], [0.892, 5.282, 6.941], [4.426, 1.811, 6.029], [4.299, 2.592, 7.452], [5.72, 2.302, 5.181], [7.375, 1.812, 23.454], [0.132, 2.775, 19.827], [2.122, 0.668, 23.874], [0.704, 7.846, 19.488], [3.874, 1.819, 23.454], [2.61, 7.008, 19.688], [3.996, 7.831, 16.244], [2.119, 5.922, 23.882], [0.372, 3.072, 21.875], [9.122, 8.362, 23.823], [7.156, 8.786, 18.22], [9.175, 4.321, 20.238], [3.806, 2.461, 19.705], [5.627, 0.668, 23.877], [6.105, 1.898, 19.478], [4.402, 6.192, 17.509], [3.482, 8.952, 17.809], [7.298, 3.519, 19.655], [8.93, 1.778, 19.539], [0.37, 5.597, 22.067], [3.87, 7.072, 23.451], [2.085, 0.11, 18.134], [9.123, 9.73, 22.345], [6.541, 5.825, 16.855], [7.394, 7.704, 19.82], [8.53, 6.241, 16.594], [9.332, 5.403, 18.303], [2.402, 4.234, 20.23], [9.12, 5.92, 23.884], [0.371, 1.815, 23.454], [5.624, 9.733, 22.349], [5.734, 9.684, 20.239], [5.622, 5.924, 23.881], [1.771, 1.663, 19.506], [0.59, 9.131, 18.024], [3.943, 3.724, 18.218], [7.375, 0.347, 22.056], [5.622, 3.11, 23.829], [9.123, 3.107, 23.837], [2.121, 9.736, 22.345], [2.119, 8.363, 23.817], [0.371, 8.323, 21.864], [7.373, 7.069, 23.454], [0.371, 0.35, 22.059], [9.122, 4.479, 22.362], [7.382, 3.07, 21.875], [5.618, 8.364, 23.823], [7.852, 3.717, 17.763], [3.873, 8.324, 21.865], [1.404, 0.864, 16.49], [3.968, 5.516, 19.443], [5.292, 7.066, 19.946], [8.753, 9.55, 20.222], [7.426, 0.228, 19.206], [6.212, 4.356, 15.671], [7.377, 8.319, 21.867], [3.871, 5.596, 22.068], [5.448, 4.287, 20.278], [3.876, 0.35, 22.061], [5.622, 4.484, 22.359], [2.124, 3.109, 23.829], [2.174, 9.513, 20.18], [7.244, 5.802, 18.896], [5.918, 7.392, 15.746], [0.37, 7.071, 23.451], [9.338, 6.991, 19.702], [4.026, 8.634, 19.759], [9.121, 0.663, 23.875], [7.579, 0.747, 17.296], [7.374, 5.596, 22.068], [2.119, 4.482, 22.358], [3.874, 3.072, 21.872], [3.41, 1.298, 13.815], [0.572, 6.395, 17.952], [0.141, 3.726, 18.102], [2.262, 6.085, 13.154], [2.961, 8.349, 12.978], [3.925, 0.954, 18.397], [5.978, 1.042, 14.651], [5.595, 2.237, 16.824], [7.182, 9.486, 15.798], [10.421, 7.552, 15.885], [4.205, 9.672, 15.157], [7.314, 4.002, 13.731], [1.745, 10.009, 14.386], [9.606, 1.991, 16.668], [9.561, 10.091, 14.693], [2.108, 4.612, 16.67]]}, "structure_after_r2SCAN": {"cell_angstrom": [10.5, 10.5, 29.0], "elements": "O O O O O Si Si O Si Si Si Si O O O O O O Si O O O Si O Si Si O Si Si O O O O O O Si O O O O Si O O O O Si Si Si O O O Si Si Si O O O O O O O Si O O O Si O O Si Si O O Hf Hf O Hf Hf O Hf O O O O O Hf O O O O Hf O O Hf Hf Hf Hf Hf O Hf O O Hf Hf O O O O O O O O Hf O O Hf O Hf O O O O O Hf O O Hf O O O O O Hf O O O O Hf O Hf O O O Hf O O O O Sr O O O Sr Sr Sr O Sr Sr Sr O Sr", "tags": "1110001010101101001111000100110001011100111010110101001111011100011100002121211222111211111221211111222121112222222222212111111221222111211212221111111111111111", "positions_angstrom": [[9.062, 1.986, 10.974], [1.305, 7.877, 9.707], [10.312, 6.983, 13.323], [3.056, 2.138, 5.238], [9.836, 2.84, 7.531], [6.588, 8.017, 8.487], [9.503, 6.166, 12.23], [6.633, 6.939, 7.283], [2.815, 8.243, 9.295], [5.746, 5.693, 6.795], [5.365, 3.419, 11.25], [9.728, 3.36, 5.976], [9.578, 9.954, 10.334], [4.977, 10.012, 12.514], [7.892, 8.933, 8.333], [3.866, 8.475, 10.496], [4.562, 0.267, 6.405], [6.863, 2.815, 7.471], [6.442, 6.53, 11.387], [1.432, 2.974, 12.903], [3.254, 3.979, 14.493], [6.602, 7.232, 9.932], [1.737, 2.535, 6.072], [1.404, 1.349, 7.148], [3.181, 6.99, 6.651], [0.83, 6.292, 9.947], [0.522, 5.616, 8.48], [4.098, 9.515, 7.272], [9.392, 0.635, 13.416], [2.347, 7.19, 15.427], [2.936, 9.624, 8.423], [5.341, 8.984, 8.161], [10.031, 4.957, 6.101], [0.199, 0.506, 12.366], [1.696, 6.51, 6.25], [10.263, 0.858, 10.82], [5.376, 7.376, 12.257], [0.257, 4.152, 15.045], [3.284, 7.019, 8.285], [5.412, 4.876, 8.157], [4.255, 8.593, 12.061], [0.68, 1.475, 9.649], [5.926, 4.943, 11.372], [1.871, 3.975, 6.84], [4.014, 3.251, 12.071], [6.883, 3.196, 5.876], [0.059, 3.527, 13.614], [3.036, 2.906, 13.362], [3.531, 8.483, 6.149], [9.456, 2.246, 13.856], [0.426, 2.668, 5.116], [4.724, 0.32, 13.941], [5.512, 3.273, 8.271], [0.095, 1.511, 8.103], [9.849, 6.388, 10.672], [7.826, 6.346, 12.262], [1.857, 5.579, 10.9], [9.671, 4.525, 12.637], [6.562, 4.777, 5.746], [6.582, 2.447, 11.838], [7.994, 0.376, 12.605], [8.512, 10.169, 9.116], [9.449, 0.382, 8.005], [4.343, 6.039, 6.071], [8.344, 2.953, 5.268], [7.612, 1.294, 11.296], [5.294, 2.844, 9.776], [7.278, 0.481, 9.918], [0.892, 5.282, 6.941], [4.426, 1.811, 6.029], [4.299, 2.592, 7.452], [5.72, 2.302, 5.181], [7.392, 1.906, 23.305], [0.136, 2.866, 19.685], [2.139, 0.762, 23.725], [0.714, 7.944, 19.356], [3.891, 1.912, 23.305], [2.624, 7.109, 19.541], [4.011, 7.901, 16.133], [2.136, 6.016, 23.733], [0.388, 3.165, 21.726], [9.139, 8.455, 23.674], [7.167, 8.876, 18.067], [9.186, 4.414, 20.092], [3.821, 2.561, 19.572], [5.644, 0.762, 23.728], [6.119, 1.992, 19.337], [4.433, 6.294, 17.397], [3.504, 9.056, 17.669], [7.304, 3.614, 19.51], [8.942, 1.873, 19.375], [0.386, 5.691, 21.918], [3.887, 7.166, 23.302], [2.102, 0.213, 18.008], [9.14, 9.823, 22.196], [6.554, 5.915, 16.726], [7.397, 7.807, 19.68], [8.541, 6.317, 16.452], [9.338, 5.505, 18.176], [2.424, 4.33, 20.082], [9.137, 6.014, 23.735], [0.388, 1.908, 23.306], [5.64, 9.827, 22.2], [5.761, 9.775, 20.085], [5.639, 6.018, 23.732], [1.778, 1.766, 19.363], [0.612, 9.222, 17.887], [3.966, 3.822, 18.085], [7.391, 0.44, 21.907], [5.638, 3.204, 23.68], [9.14, 3.2, 23.688], [2.138, 9.829, 22.196], [2.136, 8.457, 23.668], [0.388, 8.417, 21.715], [7.39, 7.163, 23.305], [0.388, 0.444, 21.91], [9.138, 4.573, 22.213], [7.398, 3.163, 21.726], [5.635, 8.458, 23.674], [7.847, 3.819, 17.616], [3.89, 8.418, 21.716], [1.418, 0.963, 16.362], [3.985, 5.616, 19.322], [5.302, 7.168, 19.815], [8.762, 9.646, 20.067], [7.431, 0.324, 19.054], [6.192, 4.458, 15.537], [7.394, 8.412, 21.718], [3.888, 5.69, 21.919], [5.464, 4.382, 20.134], [3.892, 0.444, 21.912], [5.639, 4.578, 22.21], [2.141, 3.203, 23.68], [2.187, 9.613, 20.033], [7.252, 5.903, 18.756], [5.921, 7.473, 15.602], [0.387, 7.165, 23.302], [9.342, 7.096, 19.558], [4.042, 8.735, 19.617], [9.138, 0.757, 23.726], [7.566, 0.853, 17.146], [7.391, 5.69, 21.918], [2.136, 4.576, 22.209], [3.891, 3.166, 21.723], [3.386, 1.32, 13.677], [0.58, 6.488, 17.832], [0.141, 3.821, 17.967], [2.268, 6.108, 13.149], [2.957, 8.382, 12.935], [3.945, 1.052, 18.265], [5.961, 1.128, 14.518], [5.575, 2.339, 16.682], [7.186, 9.568, 15.666], [10.425, 7.653, 15.8], [4.201, 9.739, 15.05], [7.369, 4.059, 13.674], [1.744, 10.05, 14.306], [9.597, 2.087, 16.559], [9.576, 10.174, 14.661], [2.104, 4.704, 16.603]]}, "run_times": ["melt and quench of 2 cells with the learned potential PET-MAD, 64 runs (160 atoms): 2,060 to 5,392 s each on 4 vCPUs (AMD EPYC, Intel Xeon).", "r²SCAN relaxation, 127 runs (160 atoms): 83 to 706 s each on 16 vCPUs (AMD EPYC, Intel Xeon).", "HSE06 single point, 4 runs (160 atoms): 406 to 810 s each on 16 vCPUs (AMD EPYC, Intel Xeon)."]}